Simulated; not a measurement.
{"formula": "Mn(C3H6O)2(SCN)2", "space_group": "P-1", "property": "altermagnetism and spin splitting", "method": {"name": "r²SCAN+rVV10", "program": "dft", "known_error": "Its classing of a given order agreed with a second analysis for all 137 antiferromagnets in our tests, so it is as sure as the calculated order and structure."}, "notes": ["In the calculated order, spins are opposed in all of the Mn–Mn pairs at 5.70 Å and in none at 7.50 Å. The real crystal's pattern can be another.", "The remaining notes are on the crystal's structure and ground state.", "Without a U, the gap in r²SCAN+rVV10 of a compound with moments on an open d shell can be several times too narrow.", "r²SCAN+rVV10 can choose the wrong magnetic order, or give one to a crystal that really has none."], "values": {"is_altermagnet": false, "largest_spin_moment_within_a_sphere_μB": 4.05}, "structure": {"cell": {"a": 5.701, "b": 7.503, "c": 7.723, "alpha": 107.84, "beta": 99.12, "gamma": 97.59}, "sites": [["N", "2i", 0.2403, 0.9005, 0.8344], ["H", "2i", 0.0312, 0.5597, 0.7482], ["H", "2i", 0.1521, 0.6224, 0.4452], ["H", "2i", 0.1506, 0.3553, 0.6426], ["H", "2i", 0.3997, 0.5383, 0.1669], ["H", "2i", 0.4045, 0.7196, 0.0586], ["H", "2i", 0.4777, 0.7798, 0.3048], ["Mn", "1a", 0, 0, 0], ["C", "2i", -0.012, 0.4047, 0.6787], ["C", "2i", 0.1051, 0.6831, 0.1906], ["C", "2i", 0.3616, 0.6794, 0.1754], ["C", "2i", 0.4131, 0.8619, 0.778], ["O", "2i", 0.0291, 0.2474, 0.901], ["S", "2i", 0.3487, 0.1939, 0.3001]], "relaxed_in": "r²SCAN+rVV10", "starting_structure": "a measured one from the Crystallography Open Database"}, "ground_state": {"method": "r²SCAN+rVV10", "program": "dft", "energy_above_hull_meV_per_atom": 195, "magnetic_order": "antiferromagnetic"}, "notes_on_the_results": {"notes": ["It isn't an altermagnet, since a translation takes one spin's atoms to the other's, which makes the two spins' bands the same at every k-point. None of the orders that were searched is one.", "The remaining notes are on the crystal's structure and ground state.", "Its volume ends 8% smaller than in the measured structure from which it began. The calculation leaves out thermal and zero-point expansion."]}}